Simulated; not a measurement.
{"formula": "C10H9IO2S", "space_group": "P-1", "property": "relaxed structure and formation energy", "method": {"name": "r²SCAN+rVV10", "program": "dft", "known_error": "On molecular and organic crystals with hydrogen in our tests, none with a Hubbard U, it put 14 formation energies 0.1 eV per atom below their measured enthalpies, and made volumes 5% too small, on average. Its competing phases and elements may have used any of our builds. Put on one zero, their energies agreed within 0.13 meV per atom in nine of ten, but about one magnetic run in fifty ended in another state."}, "notes": ["The values with spin–orbit coupling rest on a further run, with no atom moved. All the others leave it out.", "The hull is built from a list of measured and predicted phases of these elements, in the same method. Most of those were relaxed by a learned potential and then loosely by DFT, which in a few left the potential's cell as it was.", "The formation energy leaves out zero-point energy, which matters with so much hydrogen.", "The cohesive energy is relative to free atoms, and not to free molecules.", "An organic compound can lie far above the hull and still keep, since its bonds change only over high barriers.", "The groups are judged by their atoms' distances, and leave out bonds to metals.", "A label such as C1 counts that element's sites, in the structure's order.", "The formation energy is relative to graphite, H₂ molecules, O₂ molecules, orthorhombic S₈ and solid I₂.", "Our list of phases has no other structure of this formula, so none was compared.", "In a crystal of molecules, the gap in r²SCAN+rVV10 was typically 35 to 45% narrower than by G₀W₀ in our tests."], "structure": {"cell": {"a": 8.024, "b": 7.918, "c": 8.488, "alpha": 102.09, "beta": 100.09, "gamma": 96.65}, "sites": [["C", "2i", 0.0099, 0.0136, 0.2246], ["C", "2i", 0.027, 0.5885, 0.3195], ["C", "2i", 0.0454, 0.7845, 0.551], ["C", "2i", 0.0987, 0.4698, 0.2004], ["C", "2i", 0.1088, 0.9017, 0.7007], ["C", "2i", 0.1279, 0.2509, 0.5272], ["C", "2i", 0.1359, 0.3791, 0.6771], ["C", "2i", 0.1837, 0.0472, 0.3009], ["C", "2i", 0.2456, 0.1638, 0.4527], ["C", "2i", 0.4536, 0.5611, 0.727], ["H", "2i", -0.0038, 0.3939, 0.1003], ["H", "2i", 0.0349, 0.0806, 0.8924], ["H", "2i", 0.1645, 0.3793, 0.2599], ["H", "2i", 0.1919, 0.5438, 0.1506], ["H", "2i", 0.244, 0.9301, 0.7575], ["H", "2i", 0.3794, 0.1825, 0.5121], ["H", "2i", 0.3869, 0.6428, 0.657], ["H", "2i", 0.4381, 0.3612, 0.1806], ["H", "2i", 0.4936, 0.4546, 0.6457], ["O", "2i", 0.1394, 0.6867, 0.4574], ["O", "2i", 0.3832, 0.323, 0.8967], ["S", "2i", 0.3099, 0.4722, 0.841], ["I", "2i", 0.3599, 0.9116, 0.1899]], "relaxed_in": "r²SCAN+rVV10", "before_relaxation": {"source": "a measured one from the Crystallography Open Database", "space_group": "P-1", "cell": {"a": 8.152, "b": 8.267, "c": 8.687, "alpha": 104.58, "beta": 99.92, "gamma": 97.62}, "sites": [["C", "2i", 0.0139, 0.0061, 0.2228], ["C", "2i", 0.0284, 0.5956, 0.3289], ["C", "2i", 0.044, 0.7926, 0.5589], ["C", "2i", 0.1034, 0.4785, 0.2141], ["C", "2i", 0.1037, 0.9119, 0.7075], ["C", "2i", 0.1253, 0.2456, 0.5239], ["C", "2i", 0.1303, 0.3744, 0.6728], ["C", "2i", 0.1845, 0.0434, 0.302], ["C", "2i", 0.2427, 0.1615, 0.4536], ["C", "2i", 0.438, 0.5694, 0.7389], ["H", "2i", 0.0166, 0.414, 0.1213], ["H", "2i", 0.0209, 0.0748, 0.8781], ["H", "2i", 0.153, 0.4025, 0.2673], ["H", "2i", 0.1892, 0.543, 0.1792], ["H", "2i", 0.2177, 0.9363, 0.7587], ["H", "2i", 0.3561, 0.1836, 0.5064], ["H", "2i", 0.3832, 0.649, 0.6953], ["H", "2i", 0.4586, 0.3715, 0.185], ["H", "2i", 0.4631, 0.4854, 0.6519], ["O", "2i", 0.139, 0.6957, 0.4697], ["O", "2i", 0.3782, 0.326, 0.8805], ["S", "2i", 0.3012, 0.4678, 0.8401], ["I", "2i", 0.3591, 0.912, 0.1958]]}}, "values": {"formation_energy_eV_per_atom": -0.112, "energy_above_hull_meV_per_atom": 242, "cohesive_energy_eV_per_atom": 4.82, "band_gap_eV": 3.55, "gap_is_direct": true, "least_direct_gap_eV": 3.55, "density_g_per_cm3": 2.07, "volume_Å3_per_atom": 11.14, "magnetic_order": "none", "formation_energy_with_spin_orbit_eV_per_atom": -0.112, "band_gap_with_spin_orbit_eV": 3.52, "least_direct_gap_with_spin_orbit_eV": 3.53, "covalent_groups_of_non_metals_per_formula_unit": {"C10H9IO2S": 1}, "dimensions_of_bonding": 0, "is_polar": false, "nearest_neighbours_Å": {"C–H": 1.08, "C–C": 1.37, "C–O": 1.37, "O–S": 1.5, "C–I": 2.11}, "neighbours": {"C1, C5 and C9": "1 H at 1.08 Å and 2 C at 1.38 to 1.40 Å (C–C–C 117 to 121°)", "C2 and C3": "2 C at 1.37 to 1.47 Å and 1 O at 1.37 Å", "C4": "3 H at 1.09 Å and 1 C at 1.47 Å", "C6": "3 C (1 at 1.39, 1 at 1.40 and 1 at 1.44 Å)", "C7": "2 C at 1.37 and 1.44 Å (107° apart) and 1 S at 1.75 Å", "C8": "2 C at 1.39 and 1.40 Å (122° apart) and 1 I at 2.11 Å", "C10": "3 H at 1.09 Å and 1 S at 1.80 Å", "H1, H2, H3, H4, H5, H6, H7, H8 and H9": "1 C at 1.08 to 1.09 Å", "O1": "2 C at 1.37 Å (107° apart)", "O2": "1 S at 1.50 Å", "S": "1 O at 1.50 Å and 2 C at 1.75 and 1.80 Å", "I": "1 C at 2.11 Å"}, "lowest_mixture_of_other_formulas": [{"formula": "C", "share_of_atoms": 0.388}, {"formula": "(H3O)I·2H2O", "space_group": "Cc", "share_of_atoms": 0.319, "formation_energy_eV_per_atom": -0.923, "structure_is_by_analogy": true}, {"formula": "CH4", "space_group": "I-43m", "share_of_atoms": 0.235, "formation_energy_eV_per_atom": -0.258, "structure_is_from": "the Materials Project"}, {"formula": "S", "share_of_atoms": 0.043}, {"formula": "I2", "share_of_atoms": 0.015}], "energy_above_that_mixture_meV_per_atom": 242}, "measured": ["Measured at 298 K: a = 8.152 Å, b = 8.267 Å, c = 8.687 Å, α = 104.58°, β = 99.92° and γ = 97.62° (Choi et al., Acta Crystallographica E, 2007; COD 2216792). The relaxed volume is 6.5% smaller. In the measured cell, the relaxed fractional coordinates put every atom but H within 0.19 Å of its measured place, and every H within 0.38 Å. A measured place of H is often rough, above all where it was found with X-rays, which hardly see H and put it too near the atom that it is bonded to.", "Measured: volume 11.92 Å³/atom (298 K, diffraction)."], "notes_on_the_results": {"notes": ["DFT reaches this structure both by itself and after a learned potential has taken the relaxation's first steps. No distortion of lower symmetry was looked for, except any that an order of spins or orbitals brings, so the crystal may be unstable against one.", "Its volume ends 7% smaller than in the measured structure from which it began. The calculation leaves out thermal and zero-point expansion.", "The strongest bonds, judged by their lengths, form separate C₁₀H₉O₂SI groups, and the shortest contact between those is H–O at 2.32 Å. Between atoms other than H it is O–I at 3.01 Å.", "No moments survive from a start with parallel spins.", "The band gap is direct, at a point near k = (0, 0.33, 0.42). The conduction bands are as low at a point near k = (0, 0.33, 0.25), to within 0.01 eV. Here k is in the reciprocal axes of the conventional cell."]}, "run_times": {"relaxation_and_ground_state": ["The learned potential PET-MAD, first guess at the structure, which DFT may not use (46 atoms): 33 s on 4 vCPUs (AMD EPYC).", "r²SCAN+rVV10 single point, 3 runs (46 atoms, 18 k-points): from 7 s to 20 s (spin-polarised) on 16 vCPUs (Intel Xeon), summing to 37 s.", "r²SCAN+rVV10 relaxation, 4 runs (46 atoms): from 21 s (18 k-points, 2 steps) to 35 s (18 k-points, 14 steps) on 16 vCPUs (Intel Xeon), summing to 1.9 min.", "r²SCAN+rVV10 single point with band energies, 2 runs (46 atoms, 18 k-points): 16 s (bands at 47 k-points) and 31 s (bands at 94 k-points) on 16 vCPUs (Intel Xeon).", "r²SCAN+rVV10+SOC single point with band energies (46 atoms, 18 k-points, bands at 16 k-points): 27 s on 16 vCPUs (Intel Xeon).", "Together these used 62 vCPU-minutes."]}}